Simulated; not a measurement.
{"formula": "TbBi", "space_group": "Fm-3m", "property": "orbital make-up of the electronic states", "method": {"name": "r²SCAN+rVV10, with Löwdin's projections of the states", "program": "our DFT code", "known_error": "In our tests on 61 crystals, our DFT code and VASP agreed within 0.05 eV on a centre and 1 point on a share nine times in ten, but another choice of orbitals often changes a share by 10 to 60% of itself, and typically moves a centre by 0.1 eV, or by 0.3 for an early metal's d and 0.7 for a metal's p."}, "notes": ["Our DFT code projects the states on free atoms' orbitals, made orthogonal by Löwdin's method, and our own script averages over energy, so counts and shares are approximate.", "A shell's centre is the mean energy of the middle 80% of its filled states, over all its element's atoms, and its marks are the means around their 10% and 90% points. Its count includes its share of the bonds, so a formally empty shell has one too.", "Energies are from the Fermi level, and states are counted down to −17 eV. A shell may have gaps between its marks, so its centre is a mean and needn't be a level. Weight in a distant band can pull a mark far out, and the centre too.", "Densities of states are of both spins, and are converged to about 5%, except beside narrow peaks and in dips. Those at the Fermi level are averaged over about 0.1 eV, so beside a steep edge they take in its tail.", "The rest of the states lies in shells that aren't named, such as most elements' outer s, or in no orbital, as between the atoms. Most metals' empty p shells aren't projected on, so their neighbours' counts and shares take in part of that weight.", "The d shell of Tb is wide enough to take in part of the neighbours' states, so its weight in the filled states and at the Fermi level can be too high.", "These states are calculated without spin–orbit coupling, which would split Bi 6p.", "The remaining notes are on the crystal's structure and ground state.", "Tb is calculated as trivalent, with its 4f electrons held in the core, so their moment and levels are left out. Its PAW file is pslibrary's, regenerated with an added f projector that was set by agreement with VASP.", "The ground state's values with spin–orbit coupling are our DFT code's without it, plus the changes that VASP finds in r²SCAN, since our DFT code can't add it with our PAW files that hold 4f electrons in the core."], "values": {"filled_shells": {"Tb 5d": {"electrons_per_atom": 2.0, "centre_eV": null, "lower_mark_eV": null, "upper_mark_eV": -1.1}, "Bi 6s": {"electrons_per_atom": 1.6, "centre_eV": -10.83, "lower_mark_eV": -11.2, "upper_mark_eV": -10.3}, "Bi 6p": {"electrons_per_atom": 3.8, "centre_eV": -2.31, "lower_mark_eV": -3.7, "upper_mark_eV": -1.1}}, "states_at_the_fermi_level_per_eV_per_atom": 0.12, "mean_states_per_eV_per_atom_in_ranges_from_the_fermi_level": {"−1.5 to 0 eV": 0.37, "−0.3 to 0 eV": 0.11, "0 to 0.3 eV": 0.13, "0 to 1.5 eV": 0.31}, "shares_at_the_fermi_level_percent": {"Tb 5d": 61, "Bi 6p": 36, "the rest": 3}, "states_at_the_fermi_level_per_eV_per_atom_of_its_element": {"Tb 5d": 0.14, "Bi 6s": 0.001, "Bi 6p": 0.087}}, "structure": {"cell": {"a": 6.292}, "sites": [["Tb", "4a", 0, 0, 0], ["Bi", "4b", 0.5, 0.5, 0.5]], "relaxed_in": "r²SCAN+rVV10", "starting_structure": "a measured one from the Crystallography Open Database"}, "ground_state": {"method": "r²SCAN+rVV10", "program": "our DFT code", "energy_above_hull_meV_per_atom": 0, "magnetic_order_without_4f_moments": "none"}, "notes_on_the_results": {"notes": ["Part of Tb 5d lies far down, among the s bands, which pull its lower mark down to −8.1 eV, and can pull its centre too, which comes out at −2.42 eV, so neither is given as a value.", "Within 1.5 eV of the Fermi level the density of states, per eV and atom and averaged over about 0.1 eV, is highest (0.96) at the lower end of that range. Within 1.5 eV of the Fermi level it is lowest (0.10) at −0.25 eV."]}, "run_times": {"this_property": ["Our DFT code, r²SCAN+rVV10 single point with density of states (2 atoms, 10×10×10 k-mesh, 18×18×18 k-mesh for the density of states): 11 s on 4 vCPUs (AMD EPYC)."]}}